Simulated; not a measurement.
{"film": "amorphous InGaZnO₄ of low density (5.24 g/cm³)", "defect": "one H in an oxygen vacancy", "method": "Plane-wave PAW DFT in VASP 6.6.1, with the potentials In_d, Ga_d_GW, Zn, O and H, at 450 eV, in a periodic amorphous cell of about 72 metal atoms, made self-consistent at the one k-point (¼, ¼, ¼). Each run begins with a rough one in PBEsol, which in a charged cell gives a BRMIX warning, as it starts from neutral atoms. Every run is a single point at a structure that r²SCAN relaxed in our DFT code, in a cell that a learned potential had quenched. A defect's structure is a minimum from a search about one site. It needn't be the lowest there, nor its charge the stable one. The cell has one defect for about 100 O, and a uniform background cancels any charge. Its O are matched to the perfect film's by the least movement, which also names any vacant site, and a distance from the defect is from the nearest of that site and its H. r²SCAN and LAK are meta-GGAs, and HSE06 is a screened hybrid. A shift is a core electron's binding energy, as XPS sees it, less its element's mean in the perfect cell. An initial-state shift has no hole, and is that of the depth of r²SCAN's 1s level, for the metals too. A shift with the hole comes from the cost in total energy of taking an electron from one atom's O 1s, In 3d, Ga 2p or Zn 2p shell and out of the cell, while the valence electrons relax, without spin, and the atoms and the other core electrons are held. That cost less the 1s level's depth is set against its mean over eight O, or two atoms of that metal, drawn at random from the perfect cell, and the difference is added to the initial-state shift. A defect's cell is aligned with the perfect one on the levels of the half of the atoms that lie furthest from the defect. The atoms described are any hydroxyl's O, the nearest metal to any H on metal and, where electrons are trapped, the nearby metal or pair of metals whose spheres gain most s electrons in r²SCAN. Beside an H, those must also match the metals that hold the electrons in our DFT code. If that leaves no O or no metal, the most changed one is added, which is that within 4 Å whose 1s level the defect moves most, up or down. In, Ga and Zn count as bonded to O within 2.65, 2.35 and 2.5 Å, and to H within 2.45, 2.2 and 2.25, and H to O within 1.3. Sites with no such form, which can be most of them, give no value. Two sites that lead to one form count once, and a quantity is over those that have it in all its methods.", "film's_making": "The film is modelled by 8 cubic, periodic and stoichiometric cells of 168 atoms, with no surface and no hydrogen of their own. A learned potential cooled each from a melt, at 10 K/ps from 1,900 to 700 K, in a swollen box that it then released, which left it less dense, with wider voids. r²SCAN relaxed the cells to zero pressure, though a cube keeps a shear stress of about 1 GPa, and aged them: it put a vacancy (neutral, and +2) or a proton at each O, or a hydride beside each metal atom, relaxed, undid that and relaxed again, and kept any form that was over 0.04 eV lower with no O–O or metal–metal bond. A wider search can still find lower ones. A sputtered or ALD film isn't made so, and its structure may differ.", "known_errors": "An initial-state shift can have the wrong sign beside a defect: in our first 450 or so defects, r²SCAN's hole added 0.4 to 1.0 eV at a hydroxyl, and took 0.3 to 1.0 eV from a metal with trapped electrons, 0.2 ± 0.1 from a hydride's metal and 0.1 ± 0.2 from an O beside a vacancy. Beside a charged defect that was alone, with no free carriers, the shifts would be roughly 0.2 eV higher for each positive charge and lower for each negative one, which can be 100% of them, and that isn't added. The few drawn atoms leave the zero of the shifts with a hole unsure by about 0.04 eV, or 8% of a shift of 0.5 eV. In five defects' cells, a cutoff of 600 eV or four k-points moved r²SCAN's shifts by at most 0.01 eV, or 2% of their mean size. Between gases, such shifts were within about 5% of those of PySCF with all electrons, though each metal had only two or three gases. No larger cell was tried, and no second code has repeated a film.", "lab_check": "Against hydroxyls' measured O 1s shifts in eight crystalline hydroxides and oxyhydroxides, r²SCAN's were 14% (0.16 eV) off on average, mostly too small, which passes our bar of 25%. LAK's and HSE06's were 12% off. In amorphous InGaZnO₄, ZnGa₂O₄ and ZnAl₂O₄, seven separations of O 1s from a metal's line, less the same in that metal's own oxide, were 92% (0.23 eV) off in r²SCAN, which misses that bar, though the sources themselves scatter by 0.1 to 0.3 eV. The shifts of metal–metal bonds in GaSe and InSe had the right sign and were 33% too small, but are too few for a test. No shift at a vacancy or a hydride was checked.", "summary_of": "XPS shifts", "density_g/cm³": 5.24, "cells": 8, "the Ga 2p shift of a metal with a share of the trapped electrons at charge −1 (with two electrons trapped on metals), with the hole, in eV": {"values": 11, "how_many_of_those_are_of_a_form_that": {"lies over another that a wider search found at its site": 5, "is of a sort that in HSE06 is almost never as stable as charge +1, except in Ga-rich films with no In": 11, "is shallow in r²SCAN, and may ionise in a larger cell": 3}, "mean": {"r²SCAN": -0.55, "LAK": -0.57, "HSE06": -0.6}, "standard_deviation": {"r²SCAN": 0.25, "LAK": 0.25, "HSE06": 0.28}, "most": {"r²SCAN": -0.03, "LAK": -0.04, "HSE06": -0.01}}, "the Ga 2p shift of the nearest metal to an H on metal at charge +1, with the hole, in eV": {"values": 13, "how_many_of_those_are_of_a_form_that": {"relaxes to another structure in HSE06": 2, "lies over another that a wider search found at its site": 1, "leaves a lasting rearrangement of the film": 2}, "mean": {"r²SCAN": 0.19, "LAK": 0.19, "HSE06": 0.19}, "standard_deviation": {"r²SCAN": 0.24, "LAK": 0.24, "HSE06": 0.25}, "least": {"r²SCAN": -0.32, "LAK": -0.32, "HSE06": -0.36}, "most": {"r²SCAN": 0.59, "LAK": 0.64, "HSE06": 0.58}}, "the Ga 2p shift of the nearest metal to an H on metal at charge −1 (with two electrons trapped on metals), with the hole, in eV": {"values": 16, "how_many_of_those_are_of_a_form_that": {"is shallow in r²SCAN, and may ionise in a larger cell": 7, "is of a sort that in HSE06 is almost never as stable as charge +1, except in Ga-rich films with no In": 16, "lies over another that a wider search found at its site": 7, "leaves a lasting rearrangement of the film": 3}, "mean": {"r²SCAN": -0.04, "LAK": -0.04, "HSE06": -0.05}, "standard_deviation": {"r²SCAN": 0.27, "LAK": 0.28, "HSE06": 0.3}, "least": {"r²SCAN": -0.45, "LAK": -0.51, "HSE06": -0.49}, "most": {"r²SCAN": 0.53, "LAK": 0.52, "HSE06": 0.58}, "mean_by_the_atom's_neighbours,_or_for_a_hydroxyl's_H_by_its_O's": {"3 O and 1 H (13 values)": {"r²SCAN": 0.0, "LAK": 0.0, "HSE06": -0.01}, "4 O and 1 H (3 values)": {"r²SCAN": -0.2, "LAK": -0.17, "HSE06": -0.25}}}, "the In 3d shift of a metal with a share of the trapped electrons at charge −1 (with two electrons trapped on metals), with the hole, in eV": {"values": 28, "how_many_of_those_are_of_a_form_that": {"is shallow in r²SCAN, and may ionise in a larger cell": 13, "is of a sort that in HSE06 is almost never as stable as charge +1, except in Ga-rich films with no In": 28, "lies over another that a wider search found at its site": 12, "leaves a lasting rearrangement of the film": 3}, "mean": {"r²SCAN": -0.44, "LAK": -0.44, "HSE06": -0.5}, "standard_deviation": {"r²SCAN": 0.36, "LAK": 0.36, "HSE06": 0.41}, "least": {"r²SCAN": -1.25, "LAK": -1.23, "HSE06": -1.45}, "most": {"r²SCAN": 0.39, "LAK": 0.33, "HSE06": 0.48}, "mean_by_the_atom's_neighbours,_or_for_a_hydroxyl's_H_by_its_O's": {"3 O (12 values)": {"r²SCAN": -0.38, "LAK": -0.37, "HSE06": -0.41}, "4 O (12 values)": {"r²SCAN": -0.57, "LAK": -0.57, "HSE06": -0.65}}}, "the In 3d shift of the nearest metal to an H on metal at charge +1, with the hole, in eV": {"values": 4, "how_many_of_those_are_of_a_form_that": {"lies over another that a wider search found at its site": 1, "leaves a lasting rearrangement of the film": 1}, "mean": {"r²SCAN": 0.13, "LAK": 0.13, "HSE06": 0.13}, "standard_deviation": {"r²SCAN": 0.2, "LAK": 0.23, "HSE06": 0.21}, "least": {"r²SCAN": -0.05, "LAK": -0.07, "HSE06": -0.07}, "most": {"r²SCAN": 0.41, "LAK": 0.46, "HSE06": 0.41}}, "the O 1s shift of the most changed O within 4 Å at charge +1, with the hole, in eV": {"values": 24, "how_many_of_those_are_of_a_form_that": {"relaxes to another structure in HSE06": 3, "lies over another that a wider search found at its site": 2, "leaves a lasting rearrangement of the film": 6}, "mean": {"r²SCAN": 0.22, "LAK": 0.22, "HSE06": 0.23}, "standard_deviation": {"r²SCAN": 0.51, "LAK": 0.52, "HSE06": 0.53}, "least": {"r²SCAN": -0.87}, "most": {"r²SCAN": 1.01, "LAK": 1.03, "HSE06": 1.09}, "mean_by_the_atom's_neighbours,_or_for_a_hydroxyl's_H_by_its_O's": {"GaZn2 (5 values)": {"r²SCAN": 0.28, "LAK": 0.27, "HSE06": 0.27}, "InGaZn (6 values)": {"r²SCAN": 0.23, "LAK": 0.23, "HSE06": 0.24}}}, "the O 1s shift of the most changed O within 4 Å at charge −1 (with two electrons trapped on metals), with the hole, in eV": {"values": 30, "how_many_of_those_are_of_a_form_that": {"is shallow in r²SCAN, and may ionise in a larger cell": 12, "is of a sort that in HSE06 is almost never as stable as charge +1, except in Ga-rich films with no In": 30, "lies over another that a wider search found at its site": 13, "leaves a lasting rearrangement of the film": 3}, "mean": {"r²SCAN": -0.22, "LAK": -0.23, "HSE06": -0.24}, "standard_deviation": {"r²SCAN": 0.42, "LAK": 0.43, "HSE06": 0.45}, "least": {"r²SCAN": -1.0, "LAK": -1.03, "HSE06": -1.12}, "most": {"r²SCAN": 0.81, "LAK": 0.79, "HSE06": 0.82}, "mean_by_the_atom's_neighbours,_or_for_a_hydroxyl's_H_by_its_O's": {"Ga2Zn (3 values)": {"r²SCAN": -0.26, "LAK": -0.27, "HSE06": -0.28}, "GaZn2 (3 values)": {"r²SCAN": 0.13, "LAK": 0.11, "HSE06": 0.13}, "In2Ga (4 values)": {"r²SCAN": -0.13, "LAK": -0.13, "HSE06": -0.11}, "In2Zn2 (4 values)": {"r²SCAN": -0.42, "LAK": -0.44, "HSE06": -0.46}, "InGa2 (3 values)": {"r²SCAN": -0.26, "LAK": -0.26, "HSE06": -0.28}, "InGaZn (5 values)": {"r²SCAN": -0.37, "LAK": -0.38, "HSE06": -0.4}}}, "the Zn 2p shift of a metal with a share of the trapped electrons at charge −1 (with two electrons trapped on metals), with the hole, in eV": {"values": 11, "how_many_of_those_are_of_a_form_that": {"lies over another that a wider search found at its site": 5, "is of a sort that in HSE06 is almost never as stable as charge +1, except in Ga-rich films with no In": 11, "is shallow in r²SCAN, and may ionise in a larger cell": 2}, "mean": {"r²SCAN": 0.01, "LAK": -0.02, "HSE06": -0.04}, "standard_deviation": {"r²SCAN": 0.34, "LAK": 0.35, "HSE06": 0.36}, "least": {"r²SCAN": -0.54, "LAK": -0.6, "HSE06": -0.63}, "most": {"r²SCAN": 0.62, "LAK": 0.62, "HSE06": 0.61}, "mean_by_the_atom's_neighbours,_or_for_a_hydroxyl's_H_by_its_O's": {"2 O and 1 H (3 values)": {"r²SCAN": 0.41, "LAK": 0.36, "HSE06": 0.36}, "3 O (7 values)": {"r²SCAN": -0.18, "LAK": -0.2, "HSE06": -0.24}}}, "the Zn 2p shift of the nearest metal to an H on metal at charge +1, with the hole, in eV": {"values": 7, "how_many_of_those_are_of_a_form_that": {"leaves a lasting rearrangement of the film": 3, "relaxes to another structure in HSE06": 1}, "mean": {"r²SCAN": 0.32, "LAK": 0.31, "HSE06": 0.32}, "standard_deviation": {"r²SCAN": 0.28, "LAK": 0.3, "HSE06": 0.3}, "least": {"r²SCAN": 0.0, "LAK": -0.02, "HSE06": -0.01}, "most": {"r²SCAN": 0.87, "LAK": 0.91, "HSE06": 0.9}}, "the Zn 2p shift of the nearest metal to an H on metal at charge −1 (with two electrons trapped on metals), with the hole, in eV": {"values": 12, "how_many_of_those_are_of_a_form_that": {"lies over another that a wider search found at its site": 5, "is of a sort that in HSE06 is almost never as stable as charge +1, except in Ga-rich films with no In": 12, "is shallow in r²SCAN, and may ionise in a larger cell": 4}, "mean": {"r²SCAN": -0.05, "LAK": -0.08, "HSE06": -0.11}, "standard_deviation": {"r²SCAN": 0.34, "LAK": 0.36, "HSE06": 0.36}, "least": {"r²SCAN": -0.53, "LAK": -0.59, "HSE06": -0.63}, "most": {"r²SCAN": 0.57, "LAK": 0.54, "HSE06": 0.55}, "mean_by_the_atom's_neighbours,_or_for_a_hydroxyl's_H_by_its_O's": {"2 O and 1 H (3 values)": {"r²SCAN": 0.13, "LAK": 0.09, "HSE06": 0.08}, "3 O and 1 H (9 values)": {"r²SCAN": -0.11, "LAK": -0.14, "HSE06": -0.17}}}, "the change from the perfect film in the mean initial-state shift of the O within 4 Å of the defect at charge +1, in eV": {"values": 24, "how_many_of_those_are_of_a_form_that": {"relaxes to another structure in HSE06": 3, "lies over another that a wider search found at its site": 2, "leaves a lasting rearrangement of the film": 6}, "mean": {"r²SCAN": 0.09}, "standard_deviation": {"r²SCAN": 0.13}, "least": {"r²SCAN": -0.38}, "most": {"r²SCAN": 0.24}}, "the change from the perfect film in the mean initial-state shift of the O within 4 Å of the defect at charge −1 (with two electrons trapped on metals), in eV": {"values": 30, "how_many_of_those_are_of_a_form_that": {"is shallow in r²SCAN, and may ionise in a larger cell": 12, "is of a sort that in HSE06 is almost never as stable as charge +1, except in Ga-rich films with no In": 30, "lies over another that a wider search found at its site": 13, "leaves a lasting rearrangement of the film": 3}, "mean": {"r²SCAN": -0.07}, "standard_deviation": {"r²SCAN": 0.11}, "least": {"r²SCAN": -0.22}, "most": {"r²SCAN": 0.24}}, "the change from the perfect film in the number of the cell's O with an initial-state shift of over +0.8 eV at charge +1": {"values": 24, "how_many_of_those_are_of_a_form_that": {"relaxes to another structure in HSE06": 3, "lies over another that a wider search found at its site": 2, "leaves a lasting rearrangement of the film": 6}, "mean": {"r²SCAN": 0.62}, "standard_deviation": {"r²SCAN": 1.24}, "least": {"r²SCAN": -3.0}, "most": {"r²SCAN": 2.0}}, "the change from the perfect film in the number of the cell's O with an initial-state shift of over +0.8 eV at charge −1 (with two electrons trapped on metals)": {"values": 30, "how_many_of_those_are_of_a_form_that": {"is shallow in r²SCAN, and may ionise in a larger cell": 12, "is of a sort that in HSE06 is almost never as stable as charge +1, except in Ga-rich films with no In": 30, "lies over another that a wider search found at its site": 13, "leaves a lasting rearrangement of the film": 3}, "mean": {"r²SCAN": -0.4}, "standard_deviation": {"r²SCAN": 1.3}, "least": {"r²SCAN": -4.0}, "most": {"r²SCAN": 2.0}}}